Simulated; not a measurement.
{"formula": "Cu2Ga2Te3S", "space_group": "C2", "property": "surface energy and band edges", "of": {"face": "(1 1 0)", "terminations": ["Cu, with Te at 0.44 Å beneath it as cut", "Te, with Ga at 0.82 Å beneath it as cut"]}, "method": {"name": "r²SCAN+rVV10 on a slab, with HSE06 for the band edges that are marked so", "program": "dft", "known_error": "In our tests on ten faces, ionisation energies were on average 0.4 eV off in HSE06 and 0.8 in r²SCAN, and up to 1.1 and 1.7 too low (MgO), and seven faces' affinities 0.3 and 0.4 eV off on average, and up to 0.9 and 1.2; the surface energy is untested."}, "notes": ["The cut breaks 8.0 Cu–Te (2.55 to 2.59 Å) and 2.7 Ga–Te (2.62 Å) bonds per nm², for the two new faces together.", "The slab's two sides differ, so its energy and stress are their means, and any pair of numbers is in the order of the terminations.", "The slab is bare and stoichiometric. A learned potential (PET-OMat) chose its cut and starting positions, from which r²SCAN+rVV10 relaxed it, with its middle held. A reconstruction may have been missed.", "The values leave out spin–orbit coupling.", "The remaining notes are on the crystal's structure and ground state.", "r²SCAN+rVV10 puts Cu's and Ag's filled d levels too high, so such a compound's gap is typically 0.6 to 1.1 eV too narrow, and can close."], "caution": "Some of these results are doubtful; see the notes after them.", "values": {"mean_surface_energy_J_per_m2": 0.53, "ionisation_energy_eV": [4.87, 4.87], "electron_affinity_eV": [4.06, 4.06], "ionisation_energy_hse06_eV": [5.33, 5.27], "electron_affinity_hse06_eV": [3.85, 3.79], "mean_tensile_surface_stress_averaged_over_directions_N_per_m": 0.4, "outer_atoms_move_out_from_slab_middle_A": [{"Cu": -0.85}, {"Te": -0.09}]}, "structure": {"cell": {"a": 12.885, "b": 5.837, "c": 5.816, "beta": 116.17}, "sites": [["Cu", "4c", 0.113, 0, 0.8357], ["Ga", "4c", 0.1194, 0.4545, 0.3866], ["Te", "2a", 0, 0.7312, 0], ["Te", "4c", 0.2495, 0.7221, 0.7656], ["S", "2b", 0, 0.2252, 0.5]], "relaxed_in": "r²SCAN+rVV10", "starting_structure": "a calculated one, made by putting other elements into a structure from the Materials Project or the Crystallography Open Database and relaxing it with the learned potential PET-OMat", "slab": {"atoms": 32, "thickness_A": 20.8, "surface_cell": {"a": 5.82, "b": 7.07, "gamma": 113.7}}}, "ground_state": {"method": "r²SCAN+rVV10", "program": "dft", "energy_above_hull_meV_per_atom": 29, "magnetic_order": "none"}, "notes_on_the_results": {"notes": ["Relaxing moves Cu atoms by up to 1.0 Å, so the values are of a face that has rearranged, and may no longer end as it was cut."]}, "run_times": {"this_property": ["The learned potential PET-OMat, first guess at the structure, which DFT may not use (8 atoms): 8 s on 4 vCPUs (Intel Xeon).", "The learned potential PET-OMat, screening and relaxations of candidate slabs, 3 runs (at most 128 atoms): from 50 s (1 face) to 4.1 min (15 faces) on 16 vCPUs, summing to 6.0 min.", "r²SCAN+rVV10 single point, 16 runs (cell with vacuum): from 17 s (24 atoms, 9 k-points) to 51 s (40 atoms, 16 k-points) on 16 vCPUs (AMD EPYC), summing to 8.9 min.", "r²SCAN+rVV10 single point, 3 runs (8 atoms): from 30 s to 37 s (both of those: 140 k-points) on 4 vCPUs (AMD EPYC), summing to 99 s.", "r²SCAN+rVV10 relaxation in a fixed cell, 8 runs (16 k-points, cell with vacuum): from 41 s (24 atoms, 6 steps) to 88 s (40 atoms, 5 steps) on 16 vCPUs, summing to 8.4 min.", "r²SCAN+rVV10 single point with band energies, 4 runs (cell with vacuum): from 73 s (32 atoms, 20 k-points, bands at 29 k-points) to 1.9 min (40 atoms, 16 k-points, bands at 20 k-points) on 16 vCPUs (AMD EPYC), summing to 6.0 min.", "r²SCAN+rVV10 single point with band energies, 2 runs (8 atoms, bands at 1 k-point): 12 s (75 k-points) and 25 s (5×5×5 k-mesh) on 4 vCPUs (AMD EPYC).", "HSE06 single point with band energies (8 atoms, 75 k-points, bands at 2 k-points): 30 s on 16 vCPUs (AMD EPYC).", "HSE06 single point, 4 runs (24 atoms, 9 k-points, cell with vacuum): 8.5 to 13 min each on 16 vCPUs (AMD EPYC), summing to 39 min.", "Together these used 19 vCPU-hours.", "These runs were for 4 cuts of its faces together."]}}